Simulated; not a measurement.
{"formula": "C16H15CdClN2O2S", "space_group": "P-1", "property": "surface energy and band edges", "of": {"face": "(1 0 0)", "termination": "H, with 2 H (out of CdCH4O) at 0.50 Å, CH at 0.98 Å, C2H (out of C4H) at 1.16 Å, half a plane of C4H2O2 at 2.02 Å, Cl at 2.60 Å, 2 C (out of C4H) at 2.90 Å, CdCH2O (out of CdCH4O) at 3.70 Å and HN at 4.58 Å beneath it as cut"}, "method": {"name": "r²SCAN+rVV10 on a slab", "program": "dft"}, "notes": ["The cut isn't flat, but goes round some atoms.", "The cut breaks 2.2 Cd–Cl (2.68 Å) bonds per nm², for the two new faces together.", "The slab is bare and stoichiometric. A learned potential (PET-OMat) chose its cut and starting positions, from which r²SCAN+rVV10 relaxed it, with its middle held.", "The remaining notes are on the crystal's structure and ground state.", "The gap in r²SCAN+rVV10 is typically 20 to 30% too narrow, by our tests."], "caution": "Some of these results are doubtful; see the notes after them.", "values": {"surface_energy_J_per_m2": null, "ionisation_energy_eV": null, "electron_affinity_eV": null}, "structure": {"cell": {"a": 9.041, "b": 9.139, "c": 10.596, "alpha": 72.44, "beta": 78.63, "gamma": 83.79}, "sites": [["N", "2i", 0.143, 0.1251, 0.4588], ["N", "2i", 0.2141, 0.0309, 0.0307], ["H", "2i", 0.0141, 0.7173, 0.3321], ["H", "2i", 0.0375, 0.2197, 0.1371], ["H", "2i", 0.1351, 0.5784, -0.0282], ["H", "2i", 0.1786, 0.3979, 0.2128], ["H", "2i", 0.1634, 0.0827, 0.774], ["H", "2i", 0.1736, 0.4927, 0.3365], ["H", "2i", 0.2176, 0.0239, 0.1292], ["H", "2i", 0.3108, 0.5358, 0.188], ["H", "2i", 0.2666, 0.3158, 0.5892], ["H", "2i", 0.3154, 0.9308, 0.8824], ["H", "2i", 0.3795, 0.4787, 0.5145], ["H", "2i", 0.3177, 0.4581, 0.7321], ["H", "2i", 0.3297, 0.4591, 0.9625], ["H", "2i", 0.3964, 0.3284, 0.4361], ["H", "2i", 0.4999, 0.2725, 0.0953], ["Cd", "2i", 0.3243, 0.9387, 0.4573], ["C", "2i", -0.0018, 0.27, 0.7706], ["C", "2i", 0.027, 0.1921, 0.4416], ["C", "2i", 0.0269, 0.2343, 0.0336], ["C", "2i", 0.0714, 0.6524, 0.0284], ["C", "2i", 0.0871, 0.6312, 0.1615], ["C", "2i", 0.0983, 0.1563, 0.8306], ["C", "2i", 0.1138, 0.1395, 0.9627], ["C", "2i", 0.1929, 0.5079, 0.2285], ["C", "2i", 0.3097, 0.9323, 0.9852], ["C", "2i", 0.3761, 0.3551, 0.5315], ["C", "2i", 0.3965, 0.3784, 0.7872], ["C", "2i", 0.4014, 0.3777, 0.9194], ["C", "2i", 0.4064, 0.829, 0.0644], ["C", "2i", 0.4053, 0.8278, 0.2001], ["C", "2i", 0.4901, 0.2786, 0.7287], ["C", "2i", 0.4965, 0.2752, 0.993], ["O", "2i", 0.3142, 0.9189, 0.2552], ["O", "2i", 0.4949, 0.2731, 0.6006], ["S", "2i", 0.1311, 0.7088, 0.5833], ["Cl", "2i", 0.44, 0.8855, 0.6659]], "relaxed_in": "r²SCAN+rVV10", "starting_structure": "a measured one from the Crystallography Open Database", "slab": {"atoms": 228, "thickness_A": 26.6, "surface_cell": {"a": 9.14, "b": 10.6, "gamma": 72.4}}}, "ground_state": {"method": "r²SCAN+rVV10", "program": "dft", "energy_above_hull_meV_per_atom": 221, "magnetic_order": "none"}, "notes_on_the_results": {"notes": ["More than 3.5 Å below the face, neighbouring atoms move 0.5 Å against each other as the slab relaxes, so it may no longer be a piece of this crystal. So its figures are unreliable, and none is given as a value.", "The remaining notes are on the crystal's structure and ground state.", "Its volume ends 6% smaller and its cell's b ends 6% shorter than in the measured structure from which it began. The calculation leaves out thermal and zero-point expansion."], "on_the_method": {"known_error": "None applies, since it gives no value."}}, "run_times": {"this_property": ["The learned potential PET-OMat, first guess at the structure, which DFT may not use (76 atoms): 61 s on 4 vCPUs (AMD EPYC).", "The learned potential PET-OMat, screening and relaxations of candidate slabs, 6 runs: from 9 s (at most 128 atoms) to 35 min (at most 200 atoms, 11 faces) on 16 vCPUs (AMD EPYC), summing to 61 min.", "r²SCAN+rVV10 relaxation in a fixed cell, 6 runs (4 k-points, cell with vacuum): from 82 s (152 atoms, 9 steps) to 3.7 min (228 atoms, 13 steps) on 16 vCPUs (AMD EPYC), summing to 14 min.", "r²SCAN+rVV10 single point, 11 runs: from 16 s (76 atoms, 18 k-points) to 77 s (228 atoms, 6 k-points, cell with vacuum) on 16 vCPUs, summing to 7.4 min.", "r²SCAN+rVV10 single point with band energies, 5 runs: from 12 s (76 atoms, 12 k-points, bands at 1 k-point) to 2.4 min (228 atoms, 6 k-points, bands at 14 k-points, cell with vacuum) on 16 vCPUs (AMD EPYC), summing to 6.4 min.", "HSE06 single point with band energies (76 atoms, 12 k-points, bands at 3 k-points): 31 s on 32 vCPUs (AMD EPYC).", "HSE06 single point, 2 runs (152 atoms, cell with vacuum): 1.7 min (2 k-points) and 2.5 min (4 k-points) on 16 vCPUs (AMD EPYC).", "Together these used 25 vCPU-hours.", "These runs were for 3 cuts of its faces together."]}}